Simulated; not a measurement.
{"formula": "ScNbNi2Sn2", "space_group": "R3m", "property": "effective masses", "method": {"name": "r²SCAN without spin–orbit coupling or phonons, as the bare bands' conductivity masses, averaged over each edge's carriers at 300 K", "program": "The DFT code and BoltzTraP2 26.3.1", "known_error": "We have no test on the edges of a gap that may lie between d levels, whose masses depend strongly on the functional."}, "notes": ["A carrier's mass is the harmonic mean over directions.", "The distance to the next band is the least at one k-point, among the states within 0.1 eV of the edge.", "Spin–orbit coupling on its heavy atoms can change the masses markedly.", "Spin–orbit coupling splits a degenerate valence top, and can make the holes' density-of-states mass lighter.", "Coordinates of k are in the reciprocal axes of the conventional cell.", "The remaining notes are on the crystal's structure and ground state.", "In an intermetallic compound, boride, carbide or silicide of a transition metal, the gap in r²SCAN can be too wide as well as too narrow."], "values": {"electron_mass_mₑ": 0.84, "electron_masses_by_direction_mₑ": {"in the ab plane": 0.84, "along c": 0.85}, "electron_density_of_states_mass_mₑ": 3.0, "effective_density_of_conduction_states_at_300_K_per_cm3": 1.3e+20, "conduction_bottom_at": "zone-boundary point k = (0, 0.5, 1)", "distance_to_the_next_conduction_band_eV": 0.67, "hole_mass_mₑ": 1.3, "hole_masses_by_direction_mₑ": {"in the ab plane": 0.91, "along c": 11}, "hole_density_of_states_mass_mₑ": 3.6, "effective_density_of_valence_states_at_300_K_per_cm3": 1.7e+20, "valence_top_at": "zone-boundary point k = (0, 0, 1.5)", "distance_to_the_next_valence_band_eV": 0.0}, "structure": {"cell": {"a": 4.255, "c": 20.932}, "sites": [["Sc", "3a", 0, 0, 0], ["Nb", "3a", 0, 0, 0.4976], ["Ni", "3a", 0, 0, 0.3787], ["Ni", "3a", 0, 0, 0.8703], ["Sn", "3a", 0, 0, 0.2492], ["Sn", "3a", 0, 0, 0.7491]], "relaxed_in": "r²SCAN", "starting_structure": "a calculated one from the Materials Project"}, "ground_state": {"method": "r²SCAN", "program": "dft", "energy_above_hull_meV_per_atom": 0, "magnetic_order": "none"}, "notes_on_the_results": {"notes": ["Two bands meet at the valence top."]}, "run_times": {"this_property": ["r²SCAN single point with band energies, 7 runs (6 atoms, 242 k-points): from 8 s (bands at 1 k-point) to 30 s (bands at 320 k-points) on 4 vCPUs (AMD EPYC), summing to 2.7 min.", "BoltzTraP2, band interpolation and Boltzmann transport (6 atoms, 4 bands, 673 irreducible k-points): 44 s on 4 vCPUs (AMD EPYC).", "Together these used 14 vCPU-minutes."]}}